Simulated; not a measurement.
{"formula": "ZrO2", "space_group": "P4_2/nmc", "property": "a dopant's or impurity's charge states, levels and formation energy", "of": {"defect": "Ti on Zr's site"}, "series": ["Guests on Zr's site in ZrO2 (P4_2/nmc)", "Ti on Zr's site in different crystals"], "results": {"r²SCAN": {"method": {"name": "r²SCAN supercell at one k-point, searched from several starting structures in PBEsol, corrected for its size, and set against HSE06's band edges", "program": "VASP 6.6.1 for the supercells and the alignment of the band edges, and our DFT code for the host's permittivities, gap in HSE06 and competing phases, with our own scripts for the search, the relaxations and the size correction", "known_error": "As it's run here, against 45 measured levels of 3d metals on a site (19 in Si or Ge), this method was 0.21 eV off on average, or 17% of the gap (101% at worst), and mostly too high, where guessing mid-gap is 24% off. Any that it didn't find in the gap (8) count as at its edge. That missed our pass mark, since it often mistook the change from one guest to another. As it's run here, 30 levels of 3d metals were 0.19 eV from measured ones on average, or 22% of their mean depth, and mostly too high. Any that it didn't find in the gap (1) count as at its edge. The tests of the method as it's run here weren't blind: the calculation, and our rules for which values count, were refined after results on those cases had been seen, though nothing was fitted to them. With earlier builds and no larger supercell, a blind test passed our mark on 28 levels of Ti to Cu, nearly all in tetrahedral semiconductors, whose depths were 0.18 eV from measured ones on average (21% of the mean depth), though both in gaps of over 3.5 eV were 0.8 eV too high. Formation energies were checked only for 8 interstitial 3d metals in Si, and were 0.43 eV (16%) from measured ones on average, and mostly too low.", "formation_energies": "They are VASP's, and aren't shifted to our DFT code's, since no repeat in that code gave one. Only one of the host's elements is set by our DFT code's formation energy of the host. VASP's PAW files here are lighter, and on 247 binary compounds such files' formation energies differed from our DFT code's by 2% on average, but by up to 0.6 eV an ion in oxides."}, "values": {"stable_charges": null, "transition_levels": null, "formation_energy_with_fermi_level_at_valence_band_top_eV": null, "formation_energy_with_fermi_level_in_mid_gap_eV": null}}, "HSE06": {"method": {"name": "HSE06 supercell at one k-point, with the atoms relaxed from where r²SCAN left them after a search in PBEsol, and also from where the other hybrid did, and corrected for its size", "program": "Our DFT code, after the semilocal runs in VASP 6.6.1, with our own scripts for the search, the relaxations and the size correction", "known_error": "As it's run here, against 45 measured levels of 3d metals on a site (19 in Si or Ge), this method was 0.18 eV off on average, or 16% of the gap (101% at worst), where guessing mid-gap is 24% off. Any that it didn't find in the gap (7) count as at its edge. That missed our pass mark, since it often mistook the change from one guest to another. As it's run here, 30 levels of 3d metals were 0.18 eV from measured ones on average, or 21% of their mean depth. Any that it didn't find in the gap (5) count as at its edge. The tests of the method as it's run here weren't blind: the calculation, and our rules for which values count, were refined after results on those cases had been seen, though nothing was fitted to them."}, "values": {"stable_charges": null, "transition_levels": null}}, "DD-RSH-CAM": {"method": {"name": "DD-RSH-CAM supercell at one k-point, with the atoms relaxed from where r²SCAN left them after a search in PBEsol, and also from where the other hybrid did, and corrected for its size", "program": "Our DFT code, after the semilocal runs in VASP 6.6.1, with our own scripts for the search, the relaxations and the size correction", "known_error": "As it's run here, against 42 measured levels of 3d metals on a site (19 in Si or Ge), this method was 0.23 eV off on average, or 19% of the gap (89% at worst), where guessing mid-gap is 24% off. Any that it didn't find in the gap (7) count as at its edge. That missed our pass mark, since it often mistook the change from one guest to another. It gave no value for 3 more. As it's run here, 27 levels of 3d metals were 0.44 eV from measured ones on average, or 51% of their mean depth. We count that as a miss. Any that it didn't find in the gap (7) count as at its edge. It gave no value for 3 more, which may be the harder ones. The tests of the method as it's run here weren't blind: the calculation, and our rules for which values count, were refined after results on those cases had been seen, though nothing was fitted to them."}, "values": {"stable_charges": null, "transition_levels": null}}}, "explaining_quantities": {"about": "These are for the first supercell, and the charges that came out stable, except those whose energy is only an estimate. Each functional relaxes from the last one's structure, and stops once it's predicted to gain under 8 meV more (16 in r²SCAN, after its first step), so distances may be a few hundredths of an Å off its own minimum, or still the last one's. One k-point can split bonds that should be equal, by as much as 6% for a soft centre in a narrow gap, and so a splitting of that size doesn't show a real distortion. A guest's move off its site may be false too. Orbitals are Kohn–Sham ones at the supercell's one k-point, which misses the band edges, and count from that functional's own valence-band top with no correction for the cell's charge, so they aren't transition levels. The nearest atoms needn't all be bonded.", "host_band_edges_on_r²SCAN's_structure_with_the_mean_potentials_aligned": {"r²SCAN": {"valence_band_top_eV": 0.0, "conduction_band_bottom_eV": 4.59}, "HSE06": {"valence_band_top_eV": -0.72, "conduction_band_bottom_eV": 4.99}}, "r²SCAN": {"moments_and_shares": "within VASP's atomic spheres", "nearest_atoms_of_the_replaced_atom_Å": {"O": [2.08, 2.08, 2.08, 2.08, 2.39, 2.39, 2.39, 2.39]}, "by_charge": {"+2": {"is_settled": false, "no_atom_moved_in_this_functional": true, "nearest_atoms_Å": {"O": [1.86, 1.94, 1.95, 2.02, 2.36, 2.46, 2.62]}, "guest_off_its_site_Å": 0.38, "largest_move_of_a_host_atom_Å": 1.23, "the_cell's_moment_μB": 0, "highest_filled_orbital": {"eV": 0.05, "percent_on_the_guest": 0}, "lowest_empty_orbital": {"eV": 3.91, "percent_on_the_guest": 82}}, "0": {"is_settled": false, "no_atom_moved_in_this_functional": true, "nearest_atoms_Å": {"O": [1.89, 1.89, 1.89, 1.89, 2.58, 2.59, 2.59, 2.59]}, "guest_off_its_site_Å": 0.0, "largest_move_of_a_host_atom_Å": 0.21, "the_cell's_moment_μB": 0, "highest_filled_orbital": {"eV": -0.08, "percent_on_the_guest": 0}, "lowest_empty_orbital": {"eV": 3.87, "percent_on_the_guest": 85}}, "-1": {"is_settled": false, "no_atom_moved_in_this_functional": true, "nearest_atoms_Å": {"O": [2.01, 2.01, 2.01, 2.01, 2.5, 2.5, 2.51, 2.51]}, "guest_off_its_site_Å": 0.0, "largest_move_of_a_host_atom_Å": 0.13, "the_cell's_moment_μB": 1, "moment_on_the_guest_μB": 0.9, "highest_filled_orbital": {"eV": 3.69, "percent_on_the_guest": 89}, "lowest_empty_orbital": {"eV": 4.31, "percent_on_the_guest": 76}}, "-2": {"is_settled": false, "nearest_atoms_Å": {"O": [2.15, 2.16, 2.15, 2.16, 2.44, 2.46, 2.46, 2.46]}, "guest_off_its_site_Å": 0.01, "largest_move_of_a_host_atom_Å": 0.1, "the_cell's_moment_μB": 2, "moment_on_the_guest_μB": 1.56, "highest_filled_orbital": {"eV": 4.37, "percent_on_the_guest": 79}, "lowest_empty_orbital": {"eV": 4.74, "percent_on_the_guest": 0}}, "-3": {"is_settled": false, "nearest_atoms_Å": {"O": [2.08, 2.09, 2.11, 2.18, 2.2, 2.31, 2.5, 3.18]}, "guest_off_its_site_Å": 0.27, "largest_move_of_a_host_atom_Å": 0.54, "the_cell's_moment_μB": 1, "moment_on_the_guest_μB": 1.2, "highest_filled_orbital": {"eV": 3.66, "percent_on_the_guest": 82}, "lowest_empty_orbital": {"eV": 4.36, "percent_on_the_guest": 30}}}}, "HSE06": {"moments_and_shares": "Hirshfeld's and Voronoi's, in our DFT code", "nearest_atoms_of_the_replaced_atom_Å": {"O": [2.07, 2.07, 2.07, 2.07, 2.4, 2.4, 2.4, 2.4]}, "by_charge": {"+2": {"is_settled": false, "nearest_atoms_Å": {"O": [1.84, 1.91, 1.94, 2.03, 2.04, 2.39, 2.51, 2.6]}, "guest_off_its_site_Å": 0.4, "largest_move_of_a_host_atom_Å": 1.23, "the_cell's_moment_μB": 0, "highest_filled_orbital": {"eV": 0.04, "percent_on_the_guest": 0}, "lowest_empty_orbital": {"eV": 5.29, "percent_on_the_guest": 67}}, "0": {"is_settled": false, "nearest_atoms_Å": {"O": [1.87, 1.87, 1.87, 1.87, 2.59, 2.6, 2.6, 2.61]}, "guest_off_its_site_Å": 0.0, "largest_move_of_a_host_atom_Å": 0.22, "the_cell's_moment_μB": 0, "highest_filled_orbital": {"eV": -0.09, "percent_on_the_guest": 0}, "lowest_empty_orbital": {"eV": 5.29, "percent_on_the_guest": 73}}, "-1": {"is_settled": false, "nearest_atoms_Å": {"O": [2.01, 2.01, 2.02, 2.02, 2.52, 2.52, 2.53, 2.53]}, "guest_off_its_site_Å": 0.0, "largest_move_of_a_host_atom_Å": 0.14, "the_cell's_moment_μB": 1, "moment_on_the_guest_μB": 0.88, "highest_filled_orbital": {"eV": 2.82, "percent_on_the_guest": 79}, "lowest_empty_orbital": {"eV": 5.67, "percent_on_the_guest": 38}}, "-2": {"is_settled": false, "nearest_atoms_Å": {"O": [2.18, 2.18, 2.18, 2.18, 2.47, 2.48, 2.48, 2.48]}, "guest_off_its_site_Å": 0.0, "largest_move_of_a_host_atom_Å": 0.13, "the_cell's_moment_μB": 2, "moment_on_the_guest_μB": 1.68, "highest_filled_orbital": {"eV": 4.32, "percent_on_the_guest": 81}, "lowest_empty_orbital": {"eV": 5.86, "percent_on_the_guest": 0}}, "-3": {"is_settled": false, "nearest_atoms_Å": {"O": [2.11, 2.12, 2.13, 2.19, 2.24, 2.33, 2.52, 3.12]}, "guest_off_its_site_Å": 0.26, "largest_move_of_a_host_atom_Å": 0.49, "the_cell's_moment_μB": 1, "moment_on_the_guest_μB": 1.34, "highest_filled_orbital": {"eV": 4.18, "percent_on_the_guest": 3}, "lowest_empty_orbital": {"eV": 5.45, "percent_on_the_guest": 22}}}}, "DD-RSH-CAM": {"moments_and_shares": "Hirshfeld's and Voronoi's, in our DFT code", "nearest_atoms_of_the_replaced_atom_Å": {"O": [2.06, 2.06, 2.06, 2.06, 2.41, 2.41, 2.41, 2.41]}, "by_charge": {"+2": {"is_settled": false, "nearest_atoms_Å": {"O": [1.83, 1.9, 1.92, 2.02, 2.03, 2.43, 2.56, 2.59]}, "guest_off_its_site_Å": 0.43, "largest_move_of_a_host_atom_Å": 1.24, "the_cell's_moment_μB": 0, "highest_filled_orbital": {"eV": 0.02, "percent_on_the_guest": 0}, "lowest_empty_orbital": {"eV": 6.43, "percent_on_the_guest": 60}}, "0": {"is_settled": false, "nearest_atoms_Å": {"O": [1.86, 1.86, 1.86, 1.86, 2.6, 2.61, 2.61, 2.62]}, "guest_off_its_site_Å": 0.0, "largest_move_of_a_host_atom_Å": 0.22, "the_cell's_moment_μB": 0, "highest_filled_orbital": {"eV": -0.09, "percent_on_the_guest": 0}, "lowest_empty_orbital": {"eV": 6.46, "percent_on_the_guest": 70}}, "-1": {"is_settled": false, "nearest_atoms_Å": {"O": [2.01, 2.01, 2.02, 2.02, 2.53, 2.53, 2.54, 2.54]}, "guest_off_its_site_Å": 0.0, "largest_move_of_a_host_atom_Å": 0.15, "the_cell's_moment_μB": 1, "moment_on_the_guest_μB": 0.9, "highest_filled_orbital": {"eV": 2.31, "percent_on_the_guest": 77}, "lowest_empty_orbital": {"eV": 6.73, "percent_on_the_guest": 12}}, "-2": {"is_settled": false, "nearest_atoms_Å": {"O": [2.18, 2.18, 2.18, 2.18, 2.47, 2.48, 2.48, 2.49]}, "guest_off_its_site_Å": 0.0, "largest_move_of_a_host_atom_Å": 0.14, "the_cell's_moment_μB": 2, "moment_on_the_guest_μB": 1.72, "highest_filled_orbital": {"eV": 4.15, "percent_on_the_guest": 83}, "lowest_empty_orbital": {"eV": 6.8, "percent_on_the_guest": 0}}, "-3": {"is_settled": false, "nearest_atoms_Å": {"O": [2.15, 2.18, 2.19, 2.19, 2.33, 2.39, 2.46, 2.98]}, "guest_off_its_site_Å": 0.21, "largest_move_of_a_host_atom_Å": 0.49, "the_cell's_moment_μB": 1, "moment_on_the_guest_μB": 1.62, "highest_filled_orbital": {"eV": 4.69, "percent_on_the_guest": 1}, "lowest_empty_orbital": {"eV": 6.37, "percent_on_the_guest": 5}}}}}, "structure": {"host": {"relaxed_in": "r²SCAN", "relaxed_by": "our DFT code", "origin_choice": 2, "cell": {"a": 3.601, "c": 5.227}, "sites": [["Zr", "2a", 0.75, 0.25, 0.75], ["O", "4d", 0.25, 0.25, 0.0532]], "starting_structure": "a calculated one from the Materials Project"}, "defect_in_r²SCAN": {"supercell_vectors_Å": [[3.601, 7.202, -5.227], [3.601, 7.202, 5.227], [7.202, -3.601, -5.227]], "the_16_nearest_atoms_from_the_guest_by_charge_Å": {"+2, not settled": [["O", 1.45, 0.06, -1.16], ["O", -0.2, -1.71, 0.89], ["O", -0.25, 1.72, 0.88], ["O", -2.02, 0.02, 0.04], ["O", 1.51, 0.02, 1.39], ["O", -0.42, -1.6, -1.69], ["O", -0.43, 1.72, -1.7], ["O", -2.13, 0.03, 1.53], ["Zr", 3.33, 0.06, -0.17], ["Zr", 1.45, 1.82, 2.45], ["Zr", 1.46, -1.8, 2.48], ["Zr", 1.41, -1.73, -2.73], ["Zr", -0.34, -3.53, -0.15], ["Zr", 1.39, 1.81, -2.75], ["Zr", -0.42, 3.55, -0.15], ["O", 3.29, -1.75, 0.9]], "0, not settled": [["O", 0.0, 1.63, 0.94], ["O", 0.01, -1.63, 0.94], ["O", -1.63, 0.0, -0.95], ["O", 1.63, 0.0, -0.95], ["O", -1.99, 0.0, 1.64], ["O", 2.0, 0.0, 1.64], ["O", 0.0, -2.0, -1.65], ["O", 0.0, 2.0, -1.65], ["Zr", -3.55, 0.0, 0.02], ["Zr", 3.55, 0.0, 0.02], ["Zr", 0.0, -3.56, -0.03], ["Zr", 0.0, 3.56, -0.03], ["Zr", -1.81, -1.79, 2.62], ["Zr", 1.81, 1.79, 2.62], ["Zr", -1.79, 1.81, -2.63], ["Zr", 1.79, -1.81, -2.63]], "-1, not settled": [["O", 0.0, 1.73, 1.02], ["O", 0.01, -1.73, 1.02], ["O", -1.73, -0.01, -1.03], ["O", 1.73, 0.0, -1.02], ["O", -1.93, 0.0, 1.59], ["O", 1.93, 0.0, 1.6], ["O", 0.0, 1.93, -1.6], ["O", 0.0, -1.93, -1.6], ["Zr", -3.55, 0.01, -0.01], ["Zr", 3.55, -0.01, -0.01], ["Zr", 0.01, 3.55, 0.0], ["Zr", -0.01, -3.55, 0.0], ["Zr", -1.8, 1.79, 2.59], ["Zr", 1.8, -1.79, 2.59], ["Zr", 1.79, 1.8, -2.6], ["Zr", -1.79, -1.8, -2.6]], "-2, not settled": [["O", 0.0, 1.83, 1.13], ["O", -1.84, -0.02, -1.12], ["O", 1.84, 0.0, -1.12], ["O", 0.01, -1.84, 1.13], ["O", 0.0, 1.88, -1.56], ["O", 1.89, 0.0, 1.57], ["O", -0.01, -1.9, -1.56], ["O", -1.89, -0.02, 1.58], ["Zr", 0.01, 3.53, 0.02], ["Zr", 3.54, -0.03, -0.01], ["Zr", -3.54, 0.0, -0.01], ["Zr", -0.03, -3.55, 0.03], ["Zr", -1.78, 1.76, -2.59], ["Zr", 1.78, 1.77, -2.59], ["Zr", 1.77, -1.78, -2.6], ["Zr", 1.79, -1.78, 2.59]], "-3, not settled": [["O", 1.95, -0.33, -0.63], ["O", 0.44, 1.56, 1.33], ["O", -1.76, -0.21, -1.13], ["O", 0.36, -1.77, 1.21], ["O", 0.32, 1.69, -1.37], ["O", -1.69, -0.04, 1.58], ["O", 0.12, -2.01, -1.49], ["O", 2.47, -0.08, 2.01], ["Zr", 0.32, 3.28, 0.2], ["Zr", -1.5, 1.74, -2.41], ["Zr", -3.34, 0.23, 0.17], ["Zr", -1.34, -1.74, 2.75], ["Zr", -1.54, 1.76, 2.65], ["Zr", 2.01, -1.77, -2.36], ["Zr", 0.24, -3.56, 0.06], ["Zr", -1.59, -1.82, -2.66]]}}}, "notes": {"on all the methods": ["Charges from +2 to −3 were calculated, in a supercell of 60 atoms whose images lie 9.6 Å apart. There, at one mean-value k-point, away from Γ, VASP relaxed 34 defect structures with PBEsol, and then, with r²SCAN, the best at each charge that the defect held. A relaxation stops, often at its first step in the second functional, once it is predicted to gain under 4 meV more in the first or 8 meV in the second (16 after its first step), and that gain is counted. One that runs out of steps may have up to 50 meV left. The size correction (after Kumagai and Oba) uses a static permittivity of 18 to 76 by axis.", "An electron that might trap itself beside it wasn't sought.", "This Ti has no valence electron left to give once the defect's charge is 0, so at +2 the further holes are on the host's atoms.", "Only the nearest neighbours are listed, so longer bonds may be left out.", "Every value leaves out spin–orbit coupling, which in r²SCAN hardly changes the host's gap.", "The host was relaxed with its symmetry kept. On a coarser k-mesh that both codes took, VASP's gap with the supercell's PAW files differs from our DFT code's in HSE06 by +0.002 eV (+0.0%), and in DD-RSH-CAM by +0.007 eV (+0.1%).", "DD-RSH-CAM's share of exact exchange comes from the electronic permittivity in r²SCAN, and wasn't made self-consistent. Fitted to the screening in the random-phase approximation on r²SCAN's bands, its inverse range is 1.49 Å⁻¹.", "The search can miss a lower structure. In the quickest 59 settled defects of a random sample, twelve further random starting structures at each charge that they held lowered the least energy at some Fermi level by over 0.1 eV in 8, in r²SCAN's first supercell, and by up to 1.3 eV (26% of that gap). This record's search had no such random structures.", "To scale any error here, 0.1 eV is 1.8% of this crystal's gap in HSE06. The tests and other runs of ours that the methods' notes cite mostly used earlier builds of the programs."], "on r²SCAN": ["The band edges are HSE06's, by our DFT code, 5.7 eV apart, with the top placed by VASP. Aligned by the mean electrostatic potential, HSE06's valence-band top lies 0.72 eV below r²SCAN's, and its conduction-band bottom 0.40 eV above r²SCAN's, whose gap is 4.59 eV with the supercell's settings. Unless it is said below, a deep level stays put while those edges move, so its depth changes by that edge's shift.", "The defect's levels aren't settled, since at a charge of +1 a run didn't finish or didn't settle.", "The study goes on without counting those runs of the defect, so none of the numbers below is settled. As the Fermi level rises through the gap, the defect's charge goes from +2 to 0, then −1, then −2, then −3. (+2/0) lies 1.37 eV above the valence-band top and 4.34 eV below the conduction-band bottom.", "At a charge of 0, it has 8 O at 1.89 to 2.59 Å, where Zr had 8 O at 2.07 to 2.40 Å. At a charge of −1, with one unpaired electron and 94% of the atoms' spin on one Ti, it has 8 O at 2.01 to 2.51 Å, where Zr had 8 O at 2.07 to 2.40 Å. At a charge of +2, it has 7 O at 1.86 to 2.46 Å, where Zr had 8 O at 2.07 to 2.40 Å (of which 1 O is now 2.62 Å away), and lies 0.4 Å off the site, and one O atom has moved 1.2 Å off its site, and two O have formed a bond of 1.49 Å. At a charge of −2, with two unpaired electrons and 87% of the atoms' spin on one Ti, it has 8 O at 2.15 to 2.46 Å, where Zr had 8 O at 2.07 to 2.40 Å. At a charge of −3, with one unpaired electron and 81% of the atoms' spin on one Ti, it has 7 O at 2.08 to 2.50 Å, where Zr had 8 O at 2.07 to 2.40 Å (of which 1 O is now 3.18 Å away), and lies 0.3 Å off the site.", "Where the energy is below zero, the defect would form until it had moved the Fermi level.", "At a charge of −1 the defect can capture a hole from the valence-band top, which frees 4.35 eV. Its luminescence isn't settled, since its levels aren't, so these numbers are only for information. The atoms then move, by 2.2 amu^½ Å in mass-weighted distance, and give 0.96 eV to phonons, so the emission peaks at 3.39 eV. Of that relaxation, 0.38 eV is the correction for the cell's size, mostly for the ions' polarisation beyond it. The motion and its forces are only those within the cell. By the forces that set off that motion, the phonons' mean energy is 65 meV, and so the Huang–Rhys factor is 15. That makes the band 0.59 eV wide at half its height in the cold, and 0.64 eV at 300 K. The two states' parabolas cross 3.0 eV up, which is the classical barrier to capture without light. Any error in HSE06's gap passes into these energies.", "At a charge of +1 at least one starting structure didn't settle, or moved atoms too far out for this cell, and is left out. Where Ti has a partly filled d or f shell, its levels are less sure, since r²SCAN misplaces such a shell. The search stops at a charge of −3, though the defect may have room for more electrons. So a level may be missing, and the formation energy too high where the Fermi level is high. Runs beyond it were made, but some didn't settle or moved atoms too far out for this cell.", "The chemical potentials rest on energies at 0 K in r²SCAN, by our DFT code, of the elements, the host and any competing phases, each relaxed within its symmetry and searched for lower magnetic states in small cells. Those phases were picked from lists of known and predicted crystals by earlier calculations and learned potentials' estimates, so one may have been missed. Unmeasured cells that seem to be only the host with a little of the guest weren't counted.", "The formation energy depends only on the difference between the two chemical potentials, and other pairs may give the same.", "The potentials depend on a compound of which our lists have no measured structure. If it isn't really so stable, the defect would usually cost less."], "on HSE06": ["The defect's levels aren't settled, since at a charge of +1 a run didn't finish or didn't settle. The study goes on without counting those runs of the defect, so none of the numbers below is settled.", "Our DFT code then relaxed the perfect cell and eight of the defect's structures in HSE06, on the same lattice. The perfect cell's atoms moved by up to 0.02 Å, which gained 0.02 eV, and the defect's structures were given the same moves beforehand. The valence-band top and the gap of 5.71 eV are HSE06's by our DFT code for the crystal's own cell, whose atoms were relaxed likewise, but on a k-mesh and with its symmetry kept. That hardly changed the gap.", "At each structure's end our DFT code searched for a lower electronic state, with the net spin free. The atoms were held in that search, so it can miss a state that is lower only once they have moved. For the states that count it found none more than 0.03 eV lower.", "At a charge of −3 the defect was also relaxed from the structure and spin that it has in DD-RSH-CAM, which gave no clearly lower state that it holds tightly.", "As the Fermi level rises through the gap, the defect's charge goes from +2 to 0, then −1, then −2, then −3. (+2/0) lies 1.48 eV above the valence-band top and 4.23 eV below the conduction-band bottom.", "At a charge of 0, it has 8 O at 1.87 to 2.61 Å, where Zr had 8 O at 2.07 to 2.41 Å. At a charge of −1, with one unpaired electron and 88% of the atoms' spin on one Ti, it has 8 O at 2.01 to 2.53 Å, where Zr had 8 O at 2.07 to 2.41 Å. At a charge of +2, it has 8 O at 1.84 to 2.60 Å, where Zr had 8 O at 2.07 to 2.41 Å, and lies 0.4 Å off the site, and one O atom has moved 1.2 Å off its site, and two O have formed a bond of 1.43 Å. At a charge of −2, with two unpaired electrons and 85% of the atoms' spin on one Ti, it has 8 O at 2.18 to 2.48 Å, where Zr had 8 O at 2.07 to 2.41 Å. At a charge of −3, with one unpaired electron and 70% of the atoms' spin on one Ti, it has 7 O at 2.11 to 2.52 Å, where Zr had 8 O at 2.07 to 2.41 Å (of which 1 O is now 3.12 Å away), and lies 0.3 Å off the site.", "The defect's own relaxation in HSE06 gained 0.06 eV at +2, 0.02 eV at +1, 0.01 eV at 0, 0.01 eV at −1, 0.05 eV at −2 and 0.06 eV at −3.", "At a charge of −1 the defect can capture a hole from the valence-band top, which frees 4.02 eV. Its luminescence isn't settled, since its levels aren't, so these numbers are only for information. The atoms then move, by 2.3 amu^½ Å in mass-weighted distance, and give 1.30 eV to phonons, so the emission peaks at 2.72 eV. Of that relaxation, 0.40 eV is the correction for the cell's size, mostly for the ions' polarisation beyond it. The motion and its forces are only those within the cell. By the forces that set off that motion, the phonons' mean energy is 67 meV, and so the Huang–Rhys factor is 19. That makes the band 0.69 eV wide at half its height in the cold, and 0.75 eV at 300 K. The two states' parabolas cross 1.4 eV up, which is the classical barrier to capture without light. Any error in HSE06's gap passes into these energies.", "At a charge of +1 at least one starting structure didn't settle, or moved atoms too far out for this cell, and is left out. Where Ti has a partly filled d or f shell, its levels are less sure, since its starting structures and spins come from semilocal functionals, and a hybrid too can misplace such a shell. That near the conduction-band bottom, and at so high a charge, (−2/−3) may not lie in the gap at all, given the error of the correction for the cell's size. The search stops at a charge of −3, though the defect may have room for more electrons. So a level may be missing where the Fermi level is high. Runs beyond it were made, but some didn't settle or moved atoms too far out for this cell."], "on DD-RSH-CAM": ["The defect's levels aren't settled, since at a charge of +1 a run didn't finish or didn't settle. The study goes on without counting those runs of the defect, so none of the numbers below is settled.", "Our DFT code then relaxed the perfect cell and eight of the defect's structures in DD-RSH-CAM, on the same lattice. The perfect cell's atoms moved by up to 0.03 Å, which gained 0.08 eV, and the defect's structures were given the same moves beforehand. The valence-band top and the gap of 6.64 eV are DD-RSH-CAM's by our DFT code for the crystal's own cell, whose atoms were relaxed likewise, but on a k-mesh and with its symmetry kept. That widened the gap by 0.03 eV. DD-RSH-CAM's share of exact exchange falls from 100% at short range to 20% at long range, which is the inverse of the crystal's electronic permittivity, and is half way between at 0.3 Å. Where a band edge is made of d levels whose shell isn't full, DD-RSH-CAM's gap can be far too wide: by 1 to 3 eV in the monoxides from MnO to NiO (Liu et al., 2020, J. Phys.: Condens. Matter 32, 015502). In our tests it is 0.7 eV too wide in TiO₂, whose shell is empty, and in LiCoO₂, whose cobalt has no moment, it is 6.5 eV where HSE06 gives 4.2.", "At each structure's end our DFT code searched for a lower electronic state, with the net spin free. The atoms were held in that search, so it can miss a state that is lower only once they have moved. For the states that count it found none more than 0.03 eV lower.", "At a charge of −3 the defect was also relaxed from the structure and spin that it has in HSE06, which gave the state that counts, whose gain on relaxing is from there.", "As the Fermi level rises through the gap, the defect's charge goes from +2 to 0, then −1, then −2, then −3. (+2/0) lies 2.09 eV above the valence-band top and 4.55 eV below the conduction-band bottom.", "That puts (+2/0) 4.34 eV, (0/−1) 1.36 eV, (−1/−2) 0.61 eV and (−2/−3) 0.47 eV below HSE06's conduction-band bottom.", "At a charge of 0, it has 8 O at 1.86 to 2.62 Å, where Zr had 8 O at 2.06 to 2.42 Å. At a charge of −1, with one unpaired electron and 90% of the atoms' spin on one Ti, it has 8 O at 2.01 to 2.54 Å, where Zr had 8 O at 2.06 to 2.42 Å. At a charge of +2, it has 8 O at 1.83 to 2.59 Å, where Zr had 8 O at 2.06 to 2.42 Å, and lies 0.4 Å off the site, and one O atom has moved 1.2 Å off its site, and two O have formed a bond of 1.42 Å. At a charge of −2, with two unpaired electrons and 86% of the atoms' spin on one Ti, it has 8 O at 2.18 to 2.49 Å, where Zr had 8 O at 2.06 to 2.42 Å. At a charge of −3, with one unpaired electron and 67% of the atoms' spin on one Ti, it has 7 O at 2.15 to 2.46 Å, where Zr had 8 O at 2.06 to 2.42 Å (of which 1 O is now 2.98 Å away).", "The defect's own relaxation in DD-RSH-CAM gained 0.11 eV at +2, 0.04 eV at +1, 0.01 eV at 0, 0.02 eV at −1, 0.08 eV at −2 and 0.13 eV at −3.", "At a charge of −1 the defect can capture a hole from the valence-band top, which frees 4.39 eV. Its luminescence isn't settled, since its levels aren't, so these numbers are only for information. The atoms then move, by 2.3 amu^½ Å in mass-weighted distance, and give 1.38 eV to phonons, so the emission peaks at 3.01 eV. Of that relaxation, 0.41 eV is the correction for the cell's size, mostly for the ions' polarisation beyond it. The motion and its forces are only those within the cell. By the forces that set off that motion, the phonons' mean energy is 67 meV, and so the Huang–Rhys factor is 21. That makes the band 0.72 eV wide at half its height in the cold, and 0.77 eV at 300 K. The two states' parabolas cross 1.6 eV up, which is the classical barrier to capture without light. Any error in DD-RSH-CAM's gap passes into these energies.", "At a charge of +1 at least one starting structure didn't settle, or moved atoms too far out for this cell, and is left out. Where Ti has a partly filled d or f shell, its levels are less sure, since its starting structures and spins come from semilocal functionals, and a hybrid too can misplace such a shell. The search stops at a charge of −3, though the defect may have room for more electrons. So a level may be missing where the Fermi level is high. Runs beyond it were made, but some didn't settle or moved atoms too far out for this cell."]}, "run_times": ["HSE06 single point, with a search for lower states, in our DFT code, 2 runs (60 atoms): 71 to 186 s each on 8 vCPUs (AMD EPYC).", "HSE06 relaxation, with a search for lower states, in our DFT code, 9 runs (60 atoms): 112 to 1,466 s each on 8 vCPUs (AMD EPYC, Intel Xeon).", "HSE06 band edges of the host in our DFT code (6 atoms): 7 s on 16 vCPUs (AMD EPYC).", "HSE06 relaxation of the host's own cell in our DFT code (6 atoms): 18 s on 8 vCPUs (AMD EPYC).", "HSE06 band edges of the host in our DFT code (6 atoms): 16 s on 8 vCPUs (AMD EPYC).", "DD-RSH-CAM single point, with a search for lower states, in our DFT code, 2 runs (60 atoms): 127 to 276 s each on 8 vCPUs (AMD EPYC).", "DD-RSH-CAM relaxation, with a search for lower states, in our DFT code, 10 runs (60 atoms): 160 to 6,341 s each on 8 vCPUs (AMD EPYC, Intel Xeon).", "DD-RSH-CAM band edges of the host in our DFT code (6 atoms): 8 s on 16 vCPUs (AMD EPYC).", "DD-RSH-CAM relaxation of the host's own cell in our DFT code (6 atoms): 31 s on 8 vCPUs (Intel Xeon).", "DD-RSH-CAM band edges of the host in our DFT code (6 atoms): 13 s on 8 vCPUs (AMD EPYC)."]}